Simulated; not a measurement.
{"formula": "BaSrMgS3", "space_group": "Pnma", "property": "spin–orbit splittings at the band edges", "method": {"name": "r²SCAN with spin–orbit coupling", "program": "dft", "known_error": "In our tests on 11 semiconductors with no atom heavier than tellurium, r²SCAN's split-off energies were typically 5% under the measured ones (in Carrier and Wei, arXiv:cond-mat/0403409), while its gaps are usually too narrow, and its spin splittings have had only one test against measurement (Sakano et al., arXiv:1205.3005)."}, "notes": ["The bands, and so the gap, were made self-consistent with spin–orbit coupling, with no atom moved.", "The crystal has an inversion, which with time reversal keeps every level twofold, so no band's spins are split.", "The remaining notes are on the crystal's structure and ground state.", "The gap in r²SCAN+rVV10 is typically 20 to 30% too narrow, by our tests."], "structure": {"cell": {"a": 8.748, "b": 4.291, "c": 16.432}, "sites": [["Ba", "4c", 0.0827, 0.25, 0.2098], ["Sr", "4c", 0.2334, 0.25, 0.9541], ["Mg", "4c", 0.1175, 0.25, 0.6259], ["S", "4c", 0.0128, 0.25, 0.4049], ["S", "4c", 0.179, 0.25, 0.7725], ["S", "4c", 0.3689, 0.25, 0.5639]], "relaxed_in": "r²SCAN+rVV10", "starting_structure": "a calculated one from the Open Quantum Materials Database"}, "values": {"r²SCAN_gap_without_the_coupling_eV": 2.76, "r²SCAN_gap_with_the_coupling_eV": 2.75, "valence_top_at": "Γ", "conduction_bottom_at": "Γ", "valence_spin_splitting_meV": 0, "valence_spin_splitting_coefficient_α_eV_Å": 0, "conduction_spin_splitting_meV": 0, "conduction_spin_splitting_coefficient_α_eV_Å": 0}, "ground_state": {"method": "r²SCAN+rVV10", "program": "dft", "energy_above_hull_meV_per_atom": 43, "magnetic_order": "none"}, "notes_on_the_results": {"notes": ["Without the coupling, neither edge is a threefold level that lies clear of the other bands, so no split-off energy is given."]}, "run_times": {"this_property": ["r²SCAN single point (24 atoms, 16 k-points): 17 s on 4 vCPUs (AMD EPYC).", "r²SCAN single point (24 atoms, 72 k-points): 12 s on 16 vCPUs (AMD EPYC).", "r²SCAN single point with band energies (24 atoms, 16 k-points, bands at 42 k-points): 12 s on 16 vCPUs (AMD EPYC).", "r²SCAN single point with band energies (24 atoms, 16 k-points, bands at 4 k-points): 24 s on 4 vCPUs (AMD EPYC).", "r²SCAN+SOC single point with band energies (24 atoms, 16 k-points, with a search for the band edges over many further k-points): 24 s on 16 vCPUs (AMD EPYC).", "Together these used 16 vCPU-minutes."]}}